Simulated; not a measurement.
{"title": "SiHCl₃(g) → SiHCl₂* + Cl*, at the two atoms of one dimer (bare Si and bare Ge) on otherwise H-covered Si₀.₇₅Ge₀.₂₅(001)-2×1, strained to the lattice of Si (−1.0%)", "sort": "dissociative adsorption", "process": "epitaxy on Si₀.₇₅Ge₀.₂₅ from the vapour, or its doping, pretreatment or contamination", "equation": "SiHCl₃(g) → SiHCl₂* + Cl*", "surface": "H-covered Si₀.₇₅Ge₀.₂₅(001)-2×1, strained to the lattice of Si (−1.0%): rows of dimers, eight to a cell. Each dangling bond bears H, except at the reacting site. The site is the two atoms of one dimer (Si and Ge), which are bare. What it costs to uncover a site isn't counted. In the equation, * marks a group on the surface.", "molecules": ["trichlorosilane"], "series": [{"series": "dissociative adsorption, as the crystal changes (reaction: SiHCl₃(g) → SiHCl₂* + Cl*; face: (001)-2×1; cover of the other sites: H; strain: that of growth on Si; at the two atoms of one dimer (bare Si and bare Ge))", "what_changes": "the crystal", "here": "Si₀.₇₅Ge₀.₂₅"}, {"series": "dissociative adsorption, as the site's atoms change (reaction: SiHCl₃(g) → SiHCl₂* + Cl*; crystal: Si₀.₇₅Ge₀.₂₅; face: (001)-2×1; cover of the other sites: H; site: the two atoms of one dimer; strain: that of growth on Si)", "what_changes": "the site's atoms", "here": "at the two atoms of one dimer (bare Si and bare Ge)"}, {"series": "dissociative adsorption, as the reaction changes (crystal: Si₀.₇₅Ge₀.₂₅; face: (001)-2×1; cover of the other sites: H; strain: that of growth on Si; at the two atoms of one dimer (bare Si and bare Ge))", "what_changes": "the reaction", "here": "SiHCl₃(g) → SiHCl₂* + Cl*"}], "method": {"slab": "The slab has 7 atomic layers, and was built, before its strain, at the weighted mean of the r²SCAN+rVV10 lattice constants of Si and Ge. Its atoms are in one fixed random arrangement, apart from the site's, and other arrangements would give other values. Its lowest two layers are held, as is the underside's ending of H. The top's reconstruction and cover were chosen, and weren't tested against others. For this record DFT relaxed all but the 64 held atoms of the slab's 158 (Ge₂₈Si₈₄H₄₆), in a periodic cell of 15.37 by 15.37 Å at 90° (2.36 nm²) that is 27.5 Å high.", "dft": "Plane-wave PAW DFT in our DFT code, with a cutoff of 510 eV (around which the plane waves fade out), the single k-point (0.25, 0.25), Gaussian smearing of 0.02 eV and a dipole correction. Each gas is one molecule in a box, at the same cutoff. Structures were converged on r²SCAN+rVV10's own forces, to 0.03 eV/Å unless a doubt says otherwise, by our optimiser, in which a learned potential only chooses the next point. Each energy is then a single point with a search for lower electronic states, magnetic ones included. The values in HSE06-D3(BJ), rev-vdW-DF2, RPBE and ωB97M-V are such single points on r²SCAN+rVV10's structures, and not those methods' own minima or saddles. RPBE has no dispersion term, so can put a state that dispersion binds, as it does a large adsorbed molecule, far too high.", "search": "Paths were searched with the potential PET-MAD (PET-MAD-S 1.6, learned from r²SCAN without spin), with D3(BJ) added. From 2 choices of reacting atoms it relaxed 111 poses with the bonds half made, tried to climb from 18 of them to saddles, and drove the bonds from 10 other starts, and found 11 paths, repeats included. The choices were of these sorts: SiHCl₂ goes to the Si atom and Cl to the Ge atom; SiHCl₂ goes to the Ge atom and Cl to the Si atom. 5 of the lowest paths were then tried in DFT. The record gives one that runs downhill from the gas if there is one, and otherwise the lowest, preferring those without side reactions. Each saddle has a negative curvature in DFT, and was followed down on both sides. A lower path, or another reaction altogether, may exist. Any barrier between the gas and the path's start wasn't searched for in DFT.", "zero_point_terms": "They are harmonic, from the vibrations of 11 atoms at and around the reacting bonds, with all the others held. Each is for r²SCAN+rVV10's own states, and needn't suit a method whose value is between others.", "warnings": "The optimiser's points go through the program's interface for dynamics, which can warn of a trajectory's energy whenever the search jumps to an unrelated structure. A real change of electronic state at a given structure shows against its single point, and is then listed as a doubt."}, "known_errors": ["This sort of step missed our check against measurements. Against 3 measured activation energies of hydrides' and HCl's sticking on Si(001) and Ge(001), with zero-point terms added and the lowest of our mechanisms for each, r²SCAN+rVV10 was off by 0.33 eV on average (98% of their mean size), and too low in each. On the same structures the error was 0.26 eV (77%) in HSE06-D3(BJ), 0.21 eV (62%) in rev-vdW-DF2, 0.19 eV (57%) in RPBE. An apparent activation energy of sticking is only a rough measure of the saddle's energy from the gas.", "In 94 random steps of this kind, a second search with two to four times the tries found a path more than 0.1 eV lower, or one with no barrier, in 6, where barriers averaged 1.0 eV. Six slower ones hadn't ended, and neither search can find a mechanism that wasn't among its routes.", "On our structures, mostly of non-metals, VASP's single points repeated 133 of r²SCAN+rVV10's barriers to 0.008 eV on average (1% of their mean size), and 159 reaction energies to 0.012 eV (1%). A finer k-mesh moved such values by under 0.01 eV on average (under 1%), and by 0.17 eV at most.", "Energies are electronic ones, extrapolated to no smearing, with no zero-point, thermal or entropy terms and no spin–orbit coupling. They hold for this slab and coverage, and the slab's size wasn't varied for this case."], "reacting_bonds": {"site_and_mechanism": "SiHCl₂ goes to the Ge atom and Cl to the Si atom", "bonds_to_form": ["Si159–Ge12", "Cl160–Si11"], "bonds_to_break": ["Si159–Cl160"]}, "outcome": "One saddle was found on the path.", "values": [{"quantity": "barrier", "definition": "The energy of the saddle less that of the path's start.", "eV": {"r²SCAN+rVV10": 0.24, "HSE06-D3(BJ)": 0.23, "rev-vdW-DF2": 0.29, "RPBE": 0.4, "ωB97M-V": 0.29}, "agreement": "The slab's 4 methods with dispersion span 0.06 eV, or 25% of r²SCAN+rVV10's value.", "zero_point_term_to_add_eV": {"r²SCAN+rVV10": -0.01}}, {"quantity": "saddle's energy from the gas", "definition": "The energy of the saddle less that of the reactants apart. It's negative where the saddle lies below the gas's level.", "eV": {"r²SCAN+rVV10": -0.14, "HSE06-D3(BJ)": -0.31, "rev-vdW-DF2": -0.08, "RPBE": 0.55, "ωB97M-V": -0.22}, "agreement": "The slab's 4 methods with dispersion agree on the sign, and span 0.23 eV, or 164% of r²SCAN+rVV10's value. RPBE, without dispersion, has the opposite sign to r²SCAN+rVV10.", "zero_point_term_to_add_eV": {"r²SCAN+rVV10": 0.0}}, {"quantity": "reverse barrier", "definition": "The energy of the saddle less that of the path's end.", "eV": {"r²SCAN+rVV10": 2.02, "HSE06-D3(BJ)": 2.08, "rev-vdW-DF2": 1.84, "RPBE": 1.76, "ωB97M-V": 2.1}, "agreement": "The slab's 4 methods with dispersion span 0.26 eV, or 13% of r²SCAN+rVV10's value.", "zero_point_term_to_add_eV": {"r²SCAN+rVV10": -0.02}}, {"quantity": "largest rise", "definition": "Each method's own largest rise from one state to a later one, between the reactants and the products, among the states that it calculated. In r²SCAN+rVV10 it's from the path's start to the saddle.", "eV": {"r²SCAN+rVV10": 0.24, "HSE06-D3(BJ)": 0.23, "rev-vdW-DF2": 0.29, "RPBE": 0.55, "ωB97M-V": 0.29}, "agreement": "The slab's 4 methods with dispersion span 0.06 eV, or 25% of r²SCAN+rVV10's value.", "zero_point_term_to_add_eV": {"r²SCAN+rVV10": -0.01}}, {"quantity": "adsorption energy", "definition": "The energy of the path's start less that of the reactants apart. It's negative where the gas binds, before it reacts. Only places near the reacting sites were searched.", "eV": {"r²SCAN+rVV10": -0.38, "HSE06-D3(BJ)": -0.54, "rev-vdW-DF2": -0.38, "RPBE": 0.16, "ωB97M-V": -0.51}, "agreement": "The slab's 4 methods with dispersion agree on the sign, and span 0.16 eV, or 42% of r²SCAN+rVV10's value. RPBE, without dispersion, has the opposite sign to r²SCAN+rVV10.", "zero_point_term_to_add_eV": {"r²SCAN+rVV10": 0.01}}, {"quantity": "reaction energy", "definition": "The energy of the path's end less that of the reactants apart. It's negative where the step releases energy. The product is the minimum in which this path ends, and may not be the lowest.", "eV": {"r²SCAN+rVV10": -2.17, "HSE06-D3(BJ)": -2.38, "rev-vdW-DF2": -1.93, "RPBE": -1.21, "ωB97M-V": -2.32}, "agreement": "The slab's 4 methods with dispersion agree on the sign, and span 0.45 eV, or 21% of r²SCAN+rVV10's value. RPBE, without dispersion, has the same sign as r²SCAN+rVV10.", "zero_point_term_to_add_eV": {"r²SCAN+rVV10": 0.02}}, {"quantity": "reaction energy to the lowest product found", "definition": "The same equation's energy, to the lowest product of a separate search over sites and conformers, which a learned potential proposed and DFT relaxed. No path to that product was calculated. This case's series take this value. Its route or site, before it relaxed: SiHCl₂ goes to the Ge atom and Cl to the Si atom. In it Si11 is bonded to Cl160, Si27, Ge23 and Ge12; Ge12 is bonded to Si159, Si24, Si28 and Si11; Si159 is bonded to H163, Cl161, Cl162 and Ge12; Cl160 is bonded to Si11. It's the lower of the two in r²SCAN+rVV10, but in RPBE the product of the plain reaction energy lies lower.", "eV": {"r²SCAN+rVV10": -2.22, "HSE06-D3(BJ)": -2.45, "rev-vdW-DF2": -1.98, "RPBE": -1.14, "ωB97M-V": -2.41}, "agreement": "The slab's 4 methods with dispersion agree on the sign, and span 0.47 eV, or 21% of r²SCAN+rVV10's value. RPBE, without dispersion, has the same sign as r²SCAN+rVV10."}], "rate_constants": {"about": "log₁₀ of rates in s⁻¹ over one saddle at one site, by harmonic transition-state theory. Each takes its method's energies, and r²SCAN+rVV10's quantum vibrations of the atoms that the zero-point terms cover, with those under 50 cm⁻¹ raised to that. The spread is that of the methods with dispersion. It isn't the whole error, since tunnelling, other paths, anharmonic motion and the other atoms' entropy are left out. None is given where a barrier is too low for the theory, or from a molecule that the method binds by under 3kT. They haven't been checked against measurements, and aren't rates of growth or etching.", "tables": [{"of": "From the gas over the saddle. It's for a free site and an ideal gas at 1 Torr, and holds while adsorbed molecules mostly desorb again. None is given where they would mostly fill the site.", "rates": [{"celsius": 400, "log10_per_second": {"r²SCAN+rVV10": 1.5, "HSE06-D3(BJ)": 2.7, "rev-vdW-DF2": 1.0, "RPBE": -3.7, "ωB97M-V": 2.1}, "spread_in_decades": 1.7}, {"celsius": 600, "log10_per_second": {"r²SCAN+rVV10": 1.5, "HSE06-D3(BJ)": 2.4, "rev-vdW-DF2": 1.1, "RPBE": -2.6, "ωB97M-V": 1.9}, "spread_in_decades": 1.3}, {"celsius": 800, "log10_per_second": {"r²SCAN+rVV10": 1.5, "HSE06-D3(BJ)": 2.2, "rev-vdW-DF2": 1.2, "RPBE": -1.8, "ωB97M-V": 1.8}, "spread_in_decades": 1.0}, {"celsius": 1000, "log10_per_second": {"r²SCAN+rVV10": 1.5, "HSE06-D3(BJ)": 2.1, "rev-vdW-DF2": 1.3, "RPBE": -1.3, "ωB97M-V": 1.8}, "spread_in_decades": 0.8}]}, {"of": "From the path's start over the saddle. The molecule can desorb instead, so this doesn't rank gases by how readily they react.", "rates": [{"celsius": 400, "log10_per_second": {"r²SCAN+rVV10": 9.9, "HSE06-D3(BJ)": 10.0, "rev-vdW-DF2": 9.5, "RPBE": null, "ωB97M-V": 9.5}, "spread_in_decades": 0.5}, {"celsius": 600, "log10_per_second": {"r²SCAN+rVV10": 10.3, "HSE06-D3(BJ)": 10.3, "rev-vdW-DF2": 10.0, "RPBE": null, "ωB97M-V": 10.0}, "spread_in_decades": 0.3}, {"celsius": 800, "log10_per_second": {"r²SCAN+rVV10": 10.5, "HSE06-D3(BJ)": 10.6, "rev-vdW-DF2": 10.3, "RPBE": null, "ωB97M-V": 10.3}, "spread_in_decades": 0.3}, {"celsius": 1000, "log10_per_second": {"r²SCAN+rVV10": 10.7, "HSE06-D3(BJ)": 10.7, "rev-vdW-DF2": 10.5, "RPBE": null, "ωB97M-V": 10.5}, "spread_in_decades": 0.2}]}, {"of": "Backwards from the path's end over the saddle.", "rates": [{"celsius": 400, "log10_per_second": {"r²SCAN+rVV10": -2.6, "HSE06-D3(BJ)": -3.0, "rev-vdW-DF2": -1.2, "RPBE": -0.6, "ωB97M-V": -3.2}, "spread_in_decades": 2.0}, {"celsius": 600, "log10_per_second": {"r²SCAN+rVV10": 0.9, "HSE06-D3(BJ)": 0.6, "rev-vdW-DF2": 1.9, "RPBE": 2.4, "ωB97M-V": 0.4}, "spread_in_decades": 1.5}, {"celsius": 800, "log10_per_second": {"r²SCAN+rVV10": 3.1, "HSE06-D3(BJ)": 2.8, "rev-vdW-DF2": 3.9, "RPBE": 4.3, "ωB97M-V": 2.7}, "spread_in_decades": 1.2}, {"celsius": 1000, "log10_per_second": {"r²SCAN+rVV10": 4.5, "HSE06-D3(BJ)": 4.3, "rev-vdW-DF2": 5.3, "RPBE": 5.6, "ωB97M-V": 4.2}, "spread_in_decades": 1.1}]}]}, "notes": ["HSE06-D3(BJ)'s values are less sure, since the program warned of the path's start (dispersion reference change)."], "states": {"about": "All of these are r²SCAN+rVV10's, unless a key names another method. An atom's number is its place in the cell, and a bonded neighbour is any atom within about 1.3 times the sum of the covalent radii, which at a saddle can be a mere contact. Energies count from the surface before the step, with any arriving gas far away. An imaginary wavenumber is from DFT's curvature along a direction that the optimiser's model gave, so its size is a lower limit. Stiff vibrations are the harmonic ones above 1300 cm⁻¹, of the atoms around the reacting bonds alone. Bader's charges are left out where their basins were doubtful, and on a slab with covalent bonds between like atoms, where their signs can mislead. Löwdin's are on another scale, and are too positive by the electrons that their orbitals miss, as their mean shows. A slab's gap and edges are those of the whole thin slab at its k-points, surface states and underside included, so they aren't the material's own. Those points omit Γ, so they can overstate even the slab's gap, and serve only to compare states. Where a molecule has no bound empty level, its LUMO is a state of its box. The dipole is the whole cell's, and is positive where its positive end is on top.", "in_order": [{"state": "the surface before the step", "is": "a minimum", "bonded_neighbours_Å": {"Si11": "Si27 2.32, Ge23 2.35, Ge12 2.39", "Ge12": "Si11 2.39, Si24 2.46, Si28 2.46"}, "loewdin_charges_e": {"Si11": 0.28, "Ge12": -0.19, "mean of all atoms": 0.04}, "gap_eV": {"r²SCAN+rVV10": 1.24, "HSE06-D3(BJ)": 1.66}, "band_edges_from_the_vacuum_eV": {"r²SCAN+rVV10": {"highest_filled": -5.2, "lowest_empty": -3.96}, "HSE06-D3(BJ)": {"highest_filled": -5.4, "lowest_empty": -3.74}}, "dipole_e_Å": 0.17}, {"state": "the arriving gas", "is": "a molecule of SiHCl₃", "lengths_Å": {"Si159–Cl160": 2.03}, "stiff_vibrations_per_cm": [2303], "bonded_neighbours_Å": {"Si159": "H163 1.47, Cl162 2.03, Cl160 2.03, Cl161 2.03", "Cl160": "Si159 2.03"}, "loewdin_charges_e": {"Si159": 1.09, "Cl160": -0.22, "mean of all atoms": 0.07}, "homo_lumo_gap_eV": {"r²SCAN+rVV10": 7.45, "HSE06-D3(BJ)": 8.21}}, {"state": "the path's start", "is": "a minimum", "energy_eV": -0.38, "lengths_Å": {"Si159–Ge12": 3.99, "Cl160–Si11": 2.94, "Si159–Cl160": 2.06}, "stiff_vibrations_per_cm": [2314], "bonded_neighbours_Å": {"Si11": "Si27 2.32, Ge23 2.36, Ge12 2.42", "Ge12": "Si11 2.42, Si28 2.46, Si24 2.46", "Si159": "H163 1.46, Cl162 2.02, Cl161 2.03, Cl160 2.06", "Cl160": "Si159 2.06"}, "loewdin_charges_e": {"Si11": 0.28, "Ge12": -0.24, "Si159": 1.07, "Cl160": -0.17, "mean of all atoms": 0.04}, "gap_eV": {"r²SCAN+rVV10": 1.45, "HSE06-D3(BJ)": 1.87}, "dipole_e_Å": 0.35}, {"state": "the saddle", "is": "a saddle", "energy_eV": -0.14, "lengths_Å": {"Si159–Ge12": 2.99, "Cl160–Si11": 2.37, "Si159–Cl160": 2.18}, "angles_deg": {"Cl160–Si159–Ge12": 83, "Si159–Cl160–Si11": 103}, "imaginary_wavenumber_per_cm": 88, "stiff_vibrations_per_cm": [2293], "bonded_neighbours_Å": {"Si11": "Si27 2.32, Ge23 2.36, Ge12 2.41, Cl160 2.37", "Ge12": "Si11 2.41, Si28 2.43, Si24 2.43, Si159 2.99", "Si159": "H163 1.46, Cl162 2.03, Cl161 2.07, Cl160 2.18, Ge12 2.99", "Cl160": "Si159 2.18, Si11 2.37"}, "loewdin_charges_e": {"Si11": 0.3, "Ge12": -0.27, "Si159": 0.98, "Cl160": -0.07, "mean of all atoms": 0.04}, "gap_eV": {"r²SCAN+rVV10": 1.85, "HSE06-D3(BJ)": 2.28}, "dipole_e_Å": 0.13}, {"state": "the path's end", "is": "a minimum", "energy_eV": -2.17, "lengths_Å": {"Si159–Ge12": 2.37, "Cl160–Si11": 2.08, "Si159–Cl160": 4.48}, "stiff_vibrations_per_cm": [2205], "bonded_neighbours_Å": {"Si11": "Cl160 2.08, Si27 2.34, Ge23 2.38, Ge12 2.45", "Ge12": "Si159 2.37, Si24 2.39, Si28 2.40, Si11 2.45", "Si159": "H163 1.48, Cl161 2.05, Cl162 2.06, Ge12 2.37", "Cl160": "Si11 2.08"}, "loewdin_charges_e": {"Si11": 0.43, "Ge12": -0.15, "Si159": 0.83, "Cl160": -0.23, "mean of all atoms": 0.04}, "gap_eV": {"r²SCAN+rVV10": 1.96, "HSE06-D3(BJ)": 2.41}, "dipole_e_Å": -0.06}]}, "structures": {"about": "Positions in Å of the reacting groups and the atoms that hold them, with the vacuum along +z. The slab is periodic in its plane, so two bonded atoms may be printed a cell apart. The minima and saddles are r²SCAN+rVV10's.", "the path's start": "Si11 8.77 7.73 14.80; Ge12 11.08 7.70 15.52; Ge23 7.78 5.76 13.95; Si24 11.41 5.82 13.98; Si27 7.83 9.65 13.89; Si28 11.43 9.55 13.94; Si159 8.66 7.83 18.69; Cl160 7.17 7.84 17.27; Cl161 7.80 8.26 20.47; Cl162 9.48 5.98 18.75; H163 9.65 8.84 18.34", "the saddle": "Si11 8.64 7.73 14.89; Ge12 11.00 7.70 15.41; Ge23 7.78 5.75 13.95; Si24 11.43 5.80 13.97; Si27 7.82 9.66 13.89; Si28 11.44 9.58 13.93; Si159 9.94 7.95 18.20; Cl160 8.02 7.83 17.18; Cl161 9.09 8.30 20.06; Cl162 10.81 6.13 18.49; H163 10.67 9.20 17.99", "the path's end": "Si11 8.41 7.74 15.16; Ge12 10.86 7.70 15.17; Ge23 7.80 5.78 13.96; Si24 11.43 5.73 13.93; Si27 7.83 9.64 13.91; Si28 11.43 9.64 13.87; Si159 12.07 7.97 17.19; Cl160 7.60 7.77 17.07; Cl161 10.90 8.63 18.74; Cl162 12.99 6.21 17.73; H163 13.15 8.97 17.00"}, "run_times": ["relaxations with the learned potential PET-MAD and D3(BJ) (158 atoms): 57 s on 8 vCPUs (AMD EPYC).", "r²SCAN+rVV10 relaxation in our DFT code, with the learned potential PET-MAD choosing the steps, 9 runs (158 to 163 atoms): 72 to 190 s each on 16 vCPUs (AMD EPYC).", "r²SCAN+rVV10 single point in our DFT code, with a search for lower electronic states, 12 runs (158 to 163 atoms): 121 to 293 s each on 16 vCPUs (AMD EPYC, AMD EPYC 9755).", "search for the step's paths with the learned potential PET-MAD and D3(BJ) (163 atoms): 2,862 s on 16 vCPUs (AMD EPYC).", "r²SCAN+rVV10 relaxation of a molecule in our DFT code, with the learned potential PET-MAD choosing the steps (5 atoms): 15 s on 8 vCPUs (AMD EPYC).", "r²SCAN+rVV10 single point of a molecule in our DFT code, with a search for lower electronic states (5 atoms): 18 s on 8 vCPUs (AMD EPYC).", "r²SCAN+rVV10 search for saddles and their ends in our DFT code, with the learned potential PET-MAD choosing the steps (163 atoms): 3,369 s on 16 vCPUs (Intel Xeon).", "search for the lowest product with the learned potential PET-MAD and D3(BJ) (163 atoms): 301 s on 16 vCPUs (Intel Xeon).", "rev-vdW-DF2 single point in our DFT code, with a search for lower electronic states, 2 runs (158 to 163 atoms): 109 to 206 s each on 16 vCPUs (AMD EPYC, AMD EPYC 9755).", "RPBE single point in our DFT code, with a search for lower electronic states, 2 runs (158 to 163 atoms): 95 to 188 s each on 16 vCPUs (AMD EPYC, AMD EPYC 9755).", "HSE06-D3(BJ) single point in our DFT code, with a search for lower electronic states (163 atoms): 28 s on one H100.", "ωB97M-V single point in our DFT code, with a search for lower electronic states (163 atoms): 91 s on one H100.", "rev-vdW-DF2 single point of a molecule in our DFT code, with a search for lower electronic states (5 atoms): 12 s on 8 vCPUs (AMD EPYC).", "RPBE single point of a molecule in our DFT code, with a search for lower electronic states (5 atoms): 7 s on 8 vCPUs (AMD EPYC).", "HSE06-D3(BJ) single point of a molecule in our DFT code, with a search for lower electronic states (5 atoms): 16 s on 8 vCPUs (AMD EPYC).", "ωB97M-V single point of a molecule in our DFT code, with a search for lower electronic states (5 atoms): 86 s on 8 vCPUs (AMD EPYC).", "HSE06-D3(BJ) single point in our DFT code, with a search for lower electronic states (158 atoms): 23 s on one H200.", "ωB97M-V single point in our DFT code, with a search for lower electronic states (158 atoms): 88 s on one H200.", "rev-vdW-DF2 single points on 3 structures in our DFT code, with a search for lower electronic states (163 atoms): 423 s on 16 vCPUs (AMD EPYC).", "RPBE single points on 3 structures in our DFT code, with a search for lower electronic states (163 atoms): 342 s on 16 vCPUs (AMD EPYC).", "HSE06-D3(BJ) single points on 3 structures in our DFT code, with a search for lower electronic states (163 atoms): 87 s on one H200.", "ωB97M-V single points on 3 structures in our DFT code, with a search for lower electronic states (163 atoms): 265 s on one H200.", "r²SCAN+rVV10 force constants by finite differences in our DFT code, 4 runs (158 to 163 atoms): 536 to 1,746 s each on 16 vCPUs (AMD EPYC).", "r²SCAN+rVV10 force constants by finite differences in our DFT code (5 atoms): 65 s on 8 vCPUs (AMD EPYC)."]}